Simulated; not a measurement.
{"formula": "SnSiO3", "space_group": "P2/c", "property": "lattice thermal conductivity", "of": {"temperature_K": 300}, "method": {"name": "the phonons' Boltzmann equation with three-phonon, four-phonon and isotope scattering, and wave-like tunnelling between branches, on forces from r²SCAN", "program": "The DFT code, phono3py 4.13 and FourPhonon 1.3, with our own scripts for the force constants", "known_error": "Our test against measurement left out runs that failed such a check."}, "notes": ["The crystal is taken as perfectly ordered, and any mixing of its elements on one kind of site, as in a solid solution, would usually lower the conductivity, and greatly if their masses differ widely.", "An element's sites are numbered in the order in which the structure lists them.", "Wavevectors q are in the reciprocal axes of the conventional cell.", "The values leave out spin–orbit coupling.", "The remaining notes are on the crystal's structure and ground state.", "The gap in r²SCAN is typically 20 to 30% too narrow, by our tests."], "caution": "Some of these results are doubtful; see the notes after them.", "values": {"conductivity_W_per_m_K": null}, "structure": {"cell": {"a": 11.492, "b": 6.965, "c": 13.044, "beta": 121.28}, "sites": [["Sn", "4g", 0.1314, 0.4574, 0.1754], ["Sn", "4g", 0.2191, 0.1782, 0.8918], ["Sn", "4g", 0.4254, 0.1276, 0.3305], ["Si", "4g", 0.1443, 0.0936, 0.5994], ["Si", "4g", 0.2542, 0.3205, 0.4525], ["Si", "4g", 0.4607, 0.3705, 0.843], ["O", "2a", 0, 0, 0], ["O", "2f", 0.5, 0.724, 0.25], ["O", "4g", 0.1257, 0.2273, 0.6944], ["O", "4g", 0.1527, 0.4677, 0.3476], ["O", "4g", 0.188, 0.2468, 0.5296], ["O", "4g", 0.253, 0.0732, 0.1667], ["O", "4g", 0.2862, 0.1359, 0.3946], ["O", "4g", 0.3563, 0.4505, 0.2824], ["O", "4g", 0.3943, 0.4402, 0.541], ["O", "4g", 0.3967, 0.1991, 0.8823]], "relaxed_in": "r²SCAN", "starting_structure": "a calculated one from the Materials Project"}, "ground_state": {"method": "r²SCAN", "program": "dft", "energy_above_hull_meV_per_atom": 38, "magnetic_order": "none"}, "notes_on_the_results": {"notes": ["The conductivity isn't settled, since the mesh of phonons is too coarse for it.", "The solution itself came to 1.14 W/(m K), as a mean over directions. That and the figures below may be far off, and count as no values. The force constants were fitted to the forces in 70 randomly displaced supercells, with Born charges found by perturbation theory with r²SCAN.", "By direction, the solution came to 0.92 W/(m K) along a, 1.31 along b and 1.15 along c, and its principal values are 0.91, 1.19 and 1.31. The lowest lies 10° from a.", "The heat capacity is 1.95 MJ/(m³ K). In displacements as large as classical thermal motion's, the cubic forces are 14% of the harmonic ones. The strongest bonds set that figure, which says little of a loosely held atom. Over all the modes, most of which carry little heat, the phonons' widths are on average 3.6% of their frequencies. Four-phonon collisions make 20% of the scattering of those that carry the heat.", "Half of the heat is carried by phonons below 40 cm⁻¹, and nine tenths below 308, in a spectrum that reaches 1157. Half is carried by free paths of over 10 nm, in modes that hold 0.58% of the heat capacity. Half is carried by phonons that are faster than 1.6 km/s, and half by those that live longer than 5.0 ps. These medians follow whichever modes still carry the heat, so more scattering can raise them.", "By frequency, in steps of 50 cm⁻¹ from zero, the shares of the heat are 64, 12, 4, 4, 4, 2, 2, 1, 2 and 1%, with 4% above 500. By branch, counted from the lowest at each wavevector, the first 6 carry 21, 22, 4, 1, 2 and 13%, and the other 174 together 37%.", "These are the 8 modes with the largest shares of the heat on this mesh of 63 wavevectors, each with its number of equivalent wavevectors, its frequency, speed and lifetime, and their joint share: branch 2 at q = (0, 1/7, 0), ×2, 19 cm⁻¹, 2.7 km/s, 34 ps, 7.1%; branch 1 at q = (0, 1/7, 0), ×2, 16 cm⁻¹, 2.3 km/s, 45 ps, 6.8%; branch 6 at q = (1/3, 0, −1/3), ×2, 40 cm⁻¹, 3.2 km/s, 11 ps, 5.3%; branch 1 at q = (0, 1/7, 1/3), ×4, 30 cm⁻¹, 2.1 km/s, 14 ps, 4.6%; branch 2 at q = (0, 0, 1/3), ×2, 27 cm⁻¹, 2.4 km/s, 15 ps, 4.0%; branch 6 at q = (0, 0, 1/3), ×2, 46 cm⁻¹, 3.5 km/s, 6.4 ps, 3.7%; branch 2 at q = (1/3, 1/7, −1/3), ×4, 33 cm⁻¹, 2.3 km/s, 7.2 ps, 2.8%; branch 1 at q = (0, 0, 1/3), ×2, 25 cm⁻¹, 1.7 km/s, 16 ps, 2.3%. The modes nearest Γ also stand for the longer waves that the mesh misses, so their shares, and those of the lowest frequencies, depend on the mesh. The four-phonon rates are sampled at random, so the lifetime and share of a mode that is scattered mostly that way can be far off.", "It would be 16% higher without four-phonon scattering, the same with one isotope of each element, and the same by relaxation times, which treat every collision as resisting the flow. Tunnelling between modes gives 42% of it, or 0.48 W/(m K), which is left out of the shares of the heat above. Our own correction for the longest sound waves, which phono3py's mesh samples poorly, gives 10% of the conductivity. In grains of 100 nm, whose walls scatter every phonon, it is 1.02 W/(m K), or 89% as much. That includes 0.48 W/(m K) of tunnelling, which was calculated again with the walls' scattering added to the modes' widths. Of the heat in those grains, tunnelling aside, half is carried below 46 cm⁻¹ and nine tenths below 374, and the lowest three branches carry 41%. With tunnelling, the conductivity within such a grain is 0.87 W/(m K) along a, 1.13 along b and 1.04 along c. Tunnelling isn't calculated again for the mean values without four-phonon scattering and with one isotope of each element, but is held at 0.48 W/(m K).", "By the fitted force constants, the lowest optical mode at Γ is 34 cm⁻¹, with 83% of its kinetic energy on Sn (32% on Sn2 and 31% on Sn3) and 13% on O; and the lowest mode of the waves that double the cell, at q = (1/2, 0, 0), is 24 cm⁻¹, with 72% of its kinetic energy on Sn (34% on Sn1 and 21% on Sn2) and 19% on O. Under 40 cm⁻¹ the fit can be off by tens of cm⁻¹, and can hide a weak instability. A mode can be low because its atoms are heavy, so these shares needn't show which atom is held most loosely.", "A separate calculation of its harmonic spectrum, by frozen waves, found no imaginary mode at its own wavevectors."]}, "run_times": {"this_property": ["Drawing of randomly displaced supercells: 11 s on 4 vCPUs (AMD EPYC).", "r²SCAN single point, 74 runs: from 10 s (180 atoms, 1 k-point) to 3.3 min (300 atoms, 2 k-points) on 16 vCPUs, summing to 67 min.", "r²SCAN DFPT permittivity and Born charges with their ground state (60 atoms, 16 k-points, further k-points of its own for the field's response): 6 s on one H100 GPU.", "phono3py and FourPhonon, phonon Boltzmann transport with three-phonon scattering and randomly sampled four-phonon processes, after a fit of force constants to given forces (60 atoms, 63 three-phonon q-points): 26 min on 32 vCPUs (AMD EPYC).", "Together these used 32 vCPU-hours and 6 s of an H100."]}}